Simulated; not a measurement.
{"formula": "Pb3O5", "space_group": "Cmce", "property": "electric field gradients and quadrupole couplings", "method": {"name": "r²SCAN", "program": "dft", "known_error": "In our tests on 74 crystals, 83 quadrupole couplings of various elements lay typically 10% from the measured ones, and within 25% four times in five, though small ones can be far off."}, "notes": ["The gradients are for atoms at rest. Vzz is the tensor's principal value of largest size. A coupling is the size of eQVzz/h, for the isotope's tabulated quadrupole moment Q (Stone, IAEA, INDC(NDS)-0833, 2021). A site's number counts its element's sites in the structure's order.", "Spin–orbit coupling is left out, which can move the gradients at and beside Pb. In our tests it moved some heavy elements' by next to nothing, and Bi's in Bi₂Se₃ by over half.", "The remaining notes are on the crystal's structure and ground state.", "The gap in r²SCAN is typically 20 to 30% too narrow, by our tests."], "caution": "Some of these results are doubtful; see the notes after them.", "values": {"sites": {"Pb1": {"Vzz_1e21_V_per_m2": -58.2, "asymmetry": 0.35}, "Pb2": {"Vzz_1e21_V_per_m2": 21.1, "asymmetry": 0.08}, "Pb3": {"Vzz_1e21_V_per_m2": 10.6, "asymmetry": 0.91}, "Pb4": {"Vzz_1e21_V_per_m2": -14.6, "asymmetry": 0.21}, "Pb5": {"Vzz_1e21_V_per_m2": 20.2, "asymmetry": 0.26}, "Pb6": {"Vzz_1e21_V_per_m2": -13.6, "asymmetry": 0.66}, "Pb7": {"Vzz_1e21_V_per_m2": -11.6, "asymmetry": 0.42}, "O1": {"Vzz_1e21_V_per_m2": 13.7, "asymmetry": 0.26, "Vzz_axis": "towards a neighbouring Pb", "isotope": "17O", "quadrupole_coupling_size_MHz": 8.49, "highest_NQR_line_MHz": 2.52}, "O2": {"Vzz_1e21_V_per_m2": -7.09, "asymmetry": 0.26, "Vzz_axis": "at 81° to its shortest bond (to Pb)", "isotope": "17O", "quadrupole_coupling_size_MHz": 4.39, "highest_NQR_line_MHz": 1.3}, "O3": {"Vzz_1e21_V_per_m2": -9.29, "asymmetry": 0.91, "Vzz_axis": "along a", "isotope": "17O", "quadrupole_coupling_size_MHz": 5.75, "highest_NQR_line_MHz": 1.55}, "O4": {"Vzz_1e21_V_per_m2": -8.25, "asymmetry": 0.37, "Vzz_axis": "at 83° to its shortest bond (to Pb)", "isotope": "17O", "quadrupole_coupling_size_MHz": 5.11, "highest_NQR_line_MHz": 1.49}, "O5": {"Vzz_1e21_V_per_m2": 11.1, "asymmetry": 0.94, "Vzz_axis": "at 20° to its shortest bond (to Pb)", "isotope": "17O", "quadrupole_coupling_size_MHz": 6.89, "highest_NQR_line_MHz": 1.84}, "O6": {"Vzz_1e21_V_per_m2": -5.31, "asymmetry": 0.61, "Vzz_axis": "at 88° to its shortest bond (to Pb)", "isotope": "17O", "quadrupole_coupling_size_MHz": 3.29, "highest_NQR_line_MHz": 0.928}, "O7": {"Vzz_1e21_V_per_m2": -6.28, "asymmetry": 0.11, "Vzz_axis": "at 80° to its shortest bond (to Pb)", "isotope": "17O", "quadrupole_coupling_size_MHz": 3.89, "highest_NQR_line_MHz": 1.16}}}, "structure": {"cell": {"a": 7.918, "b": 22.61, "c": 10.901}, "sites": [["Pb", "4a", 0, 0, 0], ["Pb", "4b", 0.5, 0, 0], ["Pb", "8e", 0.25, 0.0806, 0.25], ["Pb", "8e", 0.25, 0.2626, 0.25], ["Pb", "8e", 0.25, 0.4202, 0.25], ["Pb", "8f", 0, 0.1651, 0.0007], ["Pb", "8f", 0, 0.1739, 0.5072], ["O", "8f", 0, 0.0756, 0.1054], ["O", "8f", 0, 0.0754, 0.8361], ["O", "8f", 0, 0.0883, 0.4254], ["O", "8f", 0, 0.2434, 0.6692], ["O", "16g", 0.2029, 0.2015, 0.3931], ["O", "16g", 0.2153, 0.0085, 0.6233], ["O", "16g", 0.2236, 0.1547, 0.6255]], "relaxed_in": "r²SCAN", "starting_structure": "a calculated one from the Materials Project"}, "ground_state": {"method": "r²SCAN", "program": "dft", "energy_above_hull_meV_per_atom": 53, "magnetic_order": "none"}, "notes_on_the_results": {"notes": ["By Löwdin's projections, O1's p orbital along the axis of Vzz holds 1.41 electrons, and the two across it 1.75 each on average; O3's p orbital along the axis of Vzz holds 1.82 electrons, and the two across it 1.58 each on average; O5's p orbital along the axis of Vzz holds 1.45 electrons, and the two across it 1.76 each on average. These counts move charge from anions to cations, so they compare only between sites with like neighbours, and to about 0.03 electron. In our tests such counts followed large changes of a gradient, but not always those of about 10%.", "We haven't compared a gradient at Pb1, Pb2, Pb3, Pb4, Pb5, Pb6 and Pb7 with measurement, so the known error doesn't cover it.", "Where the asymmetry is near 1, Vzz's sign and axis say little."]}, "run_times": {"this_property": ["r²SCAN single point with electric field gradients (64 atoms, 48 k-points): 67 s on 16 vCPUs (AMD EPYC).", "r²SCAN single point (64 atoms, 48 k-points): 95 s on 16 vCPUs (AMD EPYC).", "Together these used 43 vCPU-minutes."]}}